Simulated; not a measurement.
{"material": "Pm-3m HfRu(100) on Pm-3m Po(100)", "family": "joints between two conductors", "design": {"substrate": "Po", "film": "HfRu", "fit": 1}, "method": "One abrupt interface between two stoichiometric slabs in vacuum, at 0 K, with the film strained to the substrate. Indices are on the axes of each space group's standard setting. Each crystal was relaxed beforehand in r²SCAN+rVV10 in VASP. The learned potential PET-MAD ranked its faces and endings, and with D3 chose the arrangement, and but for magnetic metals and some other magnets set the film's thinning and inner displacements and each slab's far face, which DFT holds as they are. r²SCAN+rVV10 in our DFT code (PAW, 480 eV, dipole correction) relaxed up to 6 Å on each side of the interface, and the same atoms of each slab alone, for up to three pairs of endings. The values are those of the pair with the highest work of separation less the cost of its two cuts, which is the potential's less what the bare slabs gain in DFT.", "check_against_measurements": {"summary": "The works were compared with published values for 30 pairs. The 6 pairs of solid elements, whose values rest on estimated surface energies, were 0.27 J/m² off (root mean square), but the 24 of a metal on a carbide, nitride or boride, mostly measured as liquid drops and then raised by 28% (the median by which the solid metals' calculated surface energies exceed their liquids' measured surface tensions), were 1.3 J/m² too high on average, and their differences hardly beat predicting none (1.15 against 1.26 J/m²). The work functions of 41 faces, nearly all of elements, were 0.31 eV off, and 0.11 eV too low on average. Works between other compounds, and the distance, are unchecked. About a fifth of the library was added after this comparison: most of its magnets, ordered alloys and semimetals, every crystal of over 24 atoms, and those with Pr, Nd or a noble gas.", "properties": {"work of separation": {"bar": "missed, with an error in a change of 1.18 J/m², against a bar of 0.45 and 1.44 for predicting no change", "least_change_taken_as_resolved": "1.45 J/m²"}, "contact potential": {"bar": "missed, with an error in a change of 0.41 eV, against a bar of 0.30 and 0.82 for predicting no change", "least_change_taken_as_resolved": "0.45 eV"}}}, "warnings": ["Nothing tests how far the two crystals would react in time, or whether this interface could be grown. Other faces, endings or oxygen contents can give very different values."], "caution": "Some of these results are doubtful; see the notes after them.", "substrate": {"formula": "Po", "space_group": "Pm-3m", "lattice_lengths_A": [3.315, 3.315, 3.315], "face": "(100)", "cells_in_the_ending": 1, "outer_planes_before_relaxing": "Po, Po at 3.3 Å", "bare_work_function_eV": 4.51}, "film": {"formula": "HfRu", "space_group": "Pm-3m", "lattice_lengths_A": [3.219, 3.219, 3.219], "face": "(100)", "cells_in_the_ending": 1, "outer_planes_before_relaxing": "Hf, Ru at 1.6 Å", "on_the_relaxed_bare_face": "each element's outermost atom lies at a depth of 0.0 Å for Hf and 1.4 Å for Ru", "note": "The lattice lengths are the unstrained crystal's, and the bare levels the strained film's.", "bare_work_function_eV": 4.17}, "fit": "1 cell of HfRu(100) on 1 of Po(100), with [001] along [010], in 11.0 Å² and 12 atoms; the film is strained by +3.0% and +3.0% in the plane and −1.0% along its normal", "values": {"work_of_separation_J_per_m2": 2.69, "shortest_distance_across_A": 3.14, "contact_potential_eV": -0.35}, "standard_errors": {}, "definitions": {"work_of_separation_J_per_m2": "The energy to part the interface into two relaxed slabs, with the film still strained.", "shortest_distance_across_A": "The shortest distance between an atom of the substrate and one of the film.", "contact_potential_eV": "The film's work function less the substrate's, on the bare faces that join."}, "search": ["the learned potential PET-MAD, with D3's dispersion, relaxed 32 placings of 2 pairs of endings, and has a work of separation of 2.85 J/m² for this one", "HfRu ends, before relaxing and in one cell of its face, in Hf, Ru at 1.6 Å"], "other_endings": ["in the same DFT with HfRu ending in Ru, Hf at 1.6 Å, which ranks 0.10 J/m² behind: contact potential −0.48 eV and work of separation 2.60 J/m², with a bare work function of 4.03 eV for HfRu and Ru–Po nearest across (its joined cell's furthest atom, of Po, moved 2.10 Å; less sure, for a rearranged joined cell)"], "bonding": "shortest distance across 3.14 Å (Hf–Po, the film's atom first); contacts within 1.17 times their covalent radii and 0.7 Å of both atoms' shortest: Hf–Po 18.2 per nm² at 3.14 Å", "structure": {"cell_A": [[3.315, 0.0, 0.0], [0.0, 3.315, 0.0], [0.0, 0.0, 38.4]], "symbols": "Po Po Po Po Ru Hf Ru Hf Ru Hf Ru Hf", "substrate_atoms": 4, "positions_from_the_learned_potential_A": [[3.3, 3.28, 7.44], [0.0, 3.3, 10.88], [0.02, 3.25, 13.94], [1.63, 2.16, 17.43], [1.61, 0.51, 30.96], [3.27, 2.16, 29.7], [1.61, 0.51, 27.98], [3.27, 2.17, 26.47], [1.61, 0.51, 24.78], [3.27, 2.17, 23.26], [1.62, 0.51, 21.56], [3.29, 2.17, 20.04]], "relaxed_positions_A": [[3.3, 3.28, 7.44], [0.0, 3.3, 10.88], [0.01, 3.33, 14.15], [1.64, 1.91, 17.74], [1.63, 0.43, 31.25], [3.29, 2.09, 30.0], [1.63, 0.43, 28.27], [3.29, 2.09, 26.76], [1.63, 0.43, 25.11], [3.29, 2.08, 23.59], [1.63, 0.43, 21.92], [3.29, 2.09, 20.4]], "largest_force_eV_per_A": 0.031}, "notes_on_the_results": {"warnings": ["The joined cell has rearranged, moving an atom of Po in Po by 2.2 Å, and another search could end elsewhere."]}, "run_times": ["structure search with the learned potential PET-MAD and D3 (12 atoms): 73 s on 16 vCPUs (AMD EPYC).", "r²SCAN+rVV10 relaxation of a slab in our DFT code, 3 runs (4 to 12 atoms): 33 to 156 s each on 16 vCPUs (AMD EPYC).", "r²SCAN+rVV10 single point of a slab in our DFT code, 3 runs (4 to 12 atoms): 10 to 57 s each on 16 vCPUs (AMD EPYC, Intel Xeon).", "r²SCAN+rVV10 relaxation of a slab in our DFT code, 2 runs (8 atoms): 26 to 29 s each on 16 vCPUs (AMD EPYC).", "r²SCAN+rVV10 single point of a slab in our DFT code, 2 runs (8 atoms): 12 to 15 s each on 16 vCPUs (AMD EPYC)."]}